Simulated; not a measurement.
{"formula": "RbNiPO4", "space_group": "R-3", "property": "relaxed structure and formation energy", "method": {"name": "r²SCAN+U (U = 2.4 eV on Ni)", "program": "dft", "known_error": "On oxides and halides with a U in our tests, it missed measured formation enthalpies by 0.03 eV per atom and volumes by 1% on average. Its competing phases and elements may have used any of our builds. Put on one zero, their energies agreed within 0.13 meV per atom in nine of ten, but about one magnetic run in fifty ended in another state."}, "notes": ["A learned potential took the relaxation's first steps, and DFT finished it. No distortion of lower symmetry was looked for, except any that an order of spins or orbitals brings, so the crystal may be unstable against one.", "The hull is built from a list of measured and predicted phases of these elements, in the same method. Most of those were relaxed by a learned potential and then loosely by DFT, which in a few left the potential's cell as it was.", "The energies of the metals with a U, and of O₂, F₂ and Cl₂, each have a shift that is fitted to measured formation enthalpies.", "A label such as O1 counts that element's sites, in the structure's order.", "The formation energy is relative to bcc Rb, Ni's fitted energy, black P (measured enthalpies usually start from red P or else from white P, which lies higher) and O₂'s fitted energy.", "Our list of phases has no other structure of this formula, so none was compared.", "Its gap is called direct or indirect in the zone of the magnetic cell, which is twice as large as the crystal's primitive cell and folds its bands.", "In our tests on oxides of divalent Mn or Ni, the gap in r²SCAN with a U was mostly too narrow, by up to 1.8 eV.", "r²SCAN+U can choose the wrong magnetic order, or give one to a crystal that really has none."], "values": {"formation_energy_eV_per_atom": -2.213, "energy_above_hull_meV_per_atom": 0, "band_gap_eV": 4.15, "gap_is_direct": true, "least_direct_gap_eV": 4.15, "density_g_per_cm3": 3.97, "volume_Å3_per_atom": 14.28, "magnetic_order": "antiferromagnetic", "kind_of_order_is_decided_in_this_method": true, "net_moment_μB_per_formula_unit": 0.0, "dimensions_of_bonding": 3, "is_polar": false, "nearest_neighbours_Å": {"P–O": 1.52, "Ni–O": 2.07, "Rb–O": 2.84}, "neighbours": {"Rb": "7 O (3 at 2.84, 1 at 2.91 and 3 at 2.93 Å)", "Ni": "6 O (3 at 2.07 and 3 at 2.09 Å) [NiO₆ octahedron, angles 85 to 95°]", "P": "4 O (1 at 1.52 and 3 at 1.56 Å)", "O1": "1 P at 1.52 Å and 4 Rb (3 at 2.84 and 1 at 2.91 Å)", "O2": "1 P at 1.56 Å, 2 Ni at 2.07 and 2.09 Å and 1 Rb at 2.93 Å"}, "shortest_distances_of_other_pairs_Å": {"Ni–Ni": 2.81, "Rb–Ni": 3.62, "Rb–Rb": 3.8}, "lowest_mixture_of_other_formulas": [{"formula": "Rb4Ni7(PO4)6", "space_group": "Cm", "share_of_atoms": 0.651, "formation_energy_eV_per_atom": -2.139, "structure_is_by_analogy": true}, {"formula": "Rb5P3O10", "space_group": "C2/c", "share_of_atoms": 0.286, "formation_energy_eV_per_atom": -2.515, "structure_is_by_analogy": true}, {"formula": "NiO", "space_group": "Fm-3m", "share_of_atoms": 0.064, "formation_energy_eV_per_atom": -1.234, "structure_is_from": "the Materials Project"}], "energy_above_that_mixture_meV_per_atom": -24}, "structure": {"cell": {"a": 4.873, "c": 29.16}, "sites": [["Rb", "6c", 0, 0, 0.2105], ["Ni", "6c", 0, 0, 0.3346], ["P", "6c", 0, 0, 0.0582], ["O", "6c", 0, 0, 0.1105], ["O", "18f", 0.0047, 0.3052, 0.9592]], "relaxed_in": "r²SCAN+U (U = 2.4 eV on Ni)", "before_relaxation": {"source": "a guess, made by putting other elements into another crystal's structure, and relaxing or resizing it with learned potentials", "space_group": "R-3", "cell": {"a": 4.851, "c": 29.28}, "sites": [["Rb", "6c", 0, 0, 0.2105], ["Ni", "6c", 0, 0, 0.3345], ["P", "6c", 0, 0, 0.0581], ["O", "6c", 0, 0, 0.11], ["O", "18f", 0.0042, 0.3054, 0.9593]]}}, "notes_on_the_results": {"notes": ["Through its 6 O, Ni shares edges with 3 Ni, and corners with 6 P. Through its 4 O, P shares corners with 6 Ni. That count leaves out Rb.", "The relaxed crystal is itself among the listed phases, one built by analogy with a form of KNiPO₄.", "Occupations of the d shells' natural orbitals, out of 1 for each spin, with U = 2.4 eV on Ni: Ni, majority 1.00 × 5 and minority 1.00 × 3, 0.13 × 2."]}, "run_times": {"relaxation_and_ground_state": ["The learned potential PET-OMat, first guess at the structure, which DFT may not use (14 atoms): 11 s on 4 vCPUs (Intel Xeon).", "r²SCAN+U single point, 6 runs: from 3 s (14 atoms, 32 k-points, light settings) to 7 s (28 atoms, 16 k-points, spin-polarised, light settings) on 4 vCPUs (AMD EPYC), summing to 29 s.", "r²SCAN+U single point, 7 runs (spin-polarised): from 5 s to 24 s (both of those: 28 atoms, 16 k-points, light settings) on 16 vCPUs, summing to 88 s.", "r²SCAN+U relaxation (14 atoms, 50 k-points, spin-polarised, 5 steps): 9 s on 16 vCPUs (Intel Xeon).", "r²SCAN+U single point with band energies, 2 runs (28 atoms, 128 k-points, spin-polarised): 25 s (bands at 45 k-points) and 41 s (bands at 96 k-points) on 16 vCPUs (AMD EPYC).", "Together these used 46 vCPU-minutes."]}}